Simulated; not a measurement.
{"material": "amorphous ScTaO₄ on monolayer MoS₂", "family": "amorphous insulators on monolayer channels", "design": {"channel": "MoS2", "host": "Ta", "guest": "Sc", "share": 0.5, "nitrogen": 0}, "what": "one cell of amorphous ScTaO₄", "formula": "Sc17Ta17O68", "method": "Quenched from the melt with the learned potential PET-MAD, which also gave the vibrations, and relaxed with its cell in r²SCAN (our DFT code). The gap with vibrations is from one snapshot, so its difference from the gap at rest is noisy. A gap is at Γ. It passes over one filled level for every 20 anions, and up to as many empty ones that are spread over fewer than ten atoms. The optical permittivity is from r²SCAN in VASP.", "check_against_measurements": {"summary": "This method failed its check, against 20 barriers for holes by photoemission on MoS₂ and WS₂ of one or more layers. A change of insulator was 1.31 eV off (root mean square), where 0.5 was allowed and predicting no change gives 1.28. The values were 1.0 eV off, and the worst, one each of TiO₂ and ZnO, 2.5 eV. Three changes of channel on silica were 0.95 eV off, against 0.57. Six conduction edges by internal photoemission were from 0.4 eV too low to 1.4 eV too high. These figures are from before hydrogen was tethered to the anions in the melt. The channel's gap, which the barrier for electrons subtracts, is unchecked, as are the density, the permittivity and the bonds.", "properties": {}}, "caveats": ["By our own rule, a cell is partly crystallised if its cations' strongest Bragg peak is over half a perfect crystal's. Glassy ones have 0.15 to 0.4 of it, and some lie between.", "The hybrid's gaps of these glasses can miss those of real films by about 2 eV either way. Silica's is 9.9 eV against a measured 8.9 (Afanas'ev and Stesmans, 2000)."], "quench_ps": 13.8, "partly_crystallised": false, "density_g_cm3": 5.57, "optical_permittivity_zz": 3.918, "gap_ev": {"r2scan": 3.809, "hse06": 4.885, "dielectric_dependent_pbe0": 5.704, "dielectric_dependent_pbe0_with_vibrations": 5.542}, "cations": {"Sc": {"anions_around": 5.647, "median_bond_angstrom": 2.088}, "Ta": {"anions_around": 5.588, "median_bond_angstrom": 1.976}}, "largest_force_left_ev_angstrom": 0.058, "structure_from_learned_potential": {"lattice_angstrom": [[11.371, 0.0, 0.0], [0.0, 11.371, 0.0], [0.0, 0.0, 11.371]], "sites_fractional": [["Sc", 0.9056, 0.7396, 0.8438], ["Sc", 0.0357, 0.4102, 0.14], ["O", 0.9402, 0.3283, 0.2484], ["O", 0.452, 0.759, 0.4755], ["Ta", 0.7482, 0.5128, 0.9925], ["O", 0.0654, 0.0125, 0.585], ["O", 0.3963, 0.8723, 0.2785], ["Ta", 0.8628, 0.2143, 0.6188], ["O", 0.2521, 0.7949, 0.097], ["O", 0.3758, 0.1343, 0.3839], ["Sc", 0.868, 0.2625, 0.9452], ["O", 0.1655, 0.2249, 0.3814], ["O", 0.7617, 0.6752, 0.917], ["Ta", 0.1169, 0.9524, 0.7364], ["Ta", 0.161, 0.3639, 0.5201], ["Sc", 0.0308, 0.431, 0.8046], ["O", 0.7611, 0.8323, 0.7428], ["O", 0.076, 0.7876, 0.2802], ["O", 0.556, 0.0619, 0.2338], ["O", 0.0352, 0.6276, 0.7883], ["Sc", 0.7955, 0.9865, 0.8394], ["O", 0.8592, 0.8403, 0.2032], ["O", 0.8962, 0.6467, 0.3303], ["O", 0.0017, 0.286, 0.5305], ["O", 0.7521, 0.1366, 0.9195], ["O", 0.2752, 0.0314, 0.6994], ["O", 0.0906, 0.9731, 0.1013], ["O", 0.13, 0.4714, 0.638], ["Sc", 0.6191, 0.7729, 0.8438], ["O", 0.394, 0.4121, 0.9915], ["Ta", 0.9417, 0.6977, 0.1787], ["Ta", 0.4476, 0.2732, 0.9242], ["O", 0.4161, 0.6314, 0.1635], ["Ta", 0.4731, 0.9998, 0.361], ["Ta", 0.9218, 0.0117, 0.1312], ["O", 0.8467, 0.576, 0.1126], ["O", 0.388, 0.9616, 0.5161], ["O", 0.9343, 0.2719, 0.7629], ["O", 0.1703, 0.3292, 0.8191], ["Ta", 0.2472, 0.1918, 0.7754], ["Ta", 0.2793, 0.2292, 0.2589], ["O", 0.7761, 0.0895, 0.1816], ["O", 0.2116, 0.2244, 0.6096], ["O", 0.409, 0.233, 0.7626], ["Ta", 0.4803, 0.3923, 0.4194], ["O", 0.0794, 0.686, 0.5036], ["O", 0.9775, 0.0397, 0.3014], ["O", 0.5345, 0.1861, 0.0242], ["O", 0.5098, 0.5538, 0.3827], ["O", 0.9734, 0.1584, 0.0525], ["Sc", 0.9761, 0.2119, 0.3597], ["O", 0.9694, 0.8994, 0.7888], ["Sc", 0.2126, 0.9157, 0.222], ["Ta", 0.4244, 0.5799, 0.0096], ["O", 0.987, 0.4088, 0.9708], ["O", 0.126, 0.4643, 0.3885], ["Ta", 0.1267, 0.6321, 0.3555], ["O", 0.7598, 0.3578, 0.041], ["O", 0.3951, 0.3476, 0.2718], ["Sc", 0.152, 0.1273, 0.0335], ["O", 0.7904, 0.4583, 0.8269], ["O", 0.6198, 0.5986, 0.7287], ["O", 0.7462, 0.3274, 0.6268], ["O", 0.0061, 0.7324, 0.0105], ["O", 0.6183, 0.0023, 0.447], ["O", 0.6079, 0.7557, 0.2802], ["O", 0.5709, 0.3642, 0.8365], ["Sc", 0.767, 0.7606, 0.3669], ["Ta", 0.3738, 0.824, 0.6155], ["Sc", 0.7225, 0.8982, 0.5826], ["O", 0.6392, 0.9287, 0.9264], ["O", 0.2002, 0.8306, 0.6377], ["O", 0.1871, 0.9624, 0.3887], ["O", 0.5944, 0.2802, 0.3899], ["O", 0.2561, 0.5944, 0.9552], ["O", 0.2824, 0.6606, 0.351], ["O", 0.8662, 0.9397, 0.9964], ["O", 0.1207, 0.0847, 0.8485], ["O", 0.2785, 0.0867, 0.1735], ["O", 0.5131, 0.8319, 0.6985], ["Sc", 0.0206, 0.9159, 0.4246], ["Sc", 0.2427, 0.0694, 0.5146], ["Sc", 0.5454, 0.632, 0.5688], ["Ta", 0.4566, 0.7079, 0.308], ["O", 0.1939, 0.8386, 0.855], ["O", 0.8493, 0.8823, 0.4659], ["O", 0.3442, 0.6583, 0.6397], ["O", 0.5914, 0.5344, 0.0274], ["O", 0.3043, 0.1797, 0.9462], ["O", 0.6813, 0.732, 0.5185], ["Sc", 0.6503, 0.0594, 0.0465], ["Sc", 0.6936, 0.1393, 0.3386], ["O", 0.8263, 0.1727, 0.4512], ["O", 0.8003, 0.0683, 0.6688], ["Sc", 0.1596, 0.6513, 0.6566], ["O", 0.1747, 0.2894, 0.1425], ["Ta", 0.6551, 0.4371, 0.7224], ["Ta", 0.1715, 0.7343, 0.9759], ["O", 0.0795, 0.582, 0.1888], ["O", 0.3317, 0.3798, 0.4954], ["O", 0.5541, 0.4459, 0.5751], ["O", 0.4701, 0.6988, 0.9135]]}, "structure_after_r2scan": {"lattice_angstrom": [[11.702, -0.448, 0.268], [-0.448, 11.27, 0.051], [0.268, 0.051, 11.162]], "sites_fractional": [["Sc", 0.8796, 0.7672, 0.9308], ["Sc", 0.0812, 0.4143, 0.1402], ["O", 0.9646, 0.3198, 0.2317], ["O", 0.4399, 0.7794, 0.4761], ["Ta", 0.721, 0.526, 0.9924], ["O", 0.0672, 0.9789, 0.5813], ["O", 0.3821, 0.8821, 0.2659], ["Ta", 0.8666, 0.2478, 0.6235], ["O", 0.2498, 0.8008, 0.0706], ["O", 0.3789, 0.1204, 0.3549], ["Sc", 0.8736, 0.2819, 0.977], ["O", 0.1794, 0.2125, 0.3779], ["O", 0.7152, 0.6997, 0.9347], ["Ta", 0.1104, 0.9011, 0.7253], ["Ta", 0.1878, 0.3478, 0.5207], ["Sc", 0.0786, 0.3988, 0.82], ["O", 0.7383, 0.8658, 0.7491], ["O", 0.0375, 0.7571, 0.3312], ["O", 0.5655, 0.0873, 0.2355], ["O", 0.1232, 0.5768, 0.8382], ["Sc", 0.7771, 0.0098, 0.8482], ["O", 0.8732, 0.8454, 0.2037], ["O", 0.8083, 0.6434, 0.3171], ["O", 0.019, 0.2864, 0.5396], ["O", 0.7541, 0.1553, 0.9389], ["O", 0.2836, 0.9904, 0.6909], ["O", 0.0859, 0.982, 0.106], ["O", 0.1796, 0.4434, 0.6531], ["Sc", 0.5987, 0.7896, 0.8467], ["O", 0.3752, 0.3981, 0.9549], ["Ta", 0.9242, 0.6857, 0.2071], ["Ta", 0.4446, 0.2651, 0.9001], ["O", 0.4306, 0.6454, 0.1619], ["Ta", 0.491, 0.9875, 0.3532], ["Ta", 0.9241, 0.0166, 0.1319], ["O", 0.8421, 0.6158, 0.0754], ["O", 0.3968, 0.9794, 0.5074], ["O", 0.9294, 0.298, 0.7749], ["O", 0.1649, 0.2578, 0.8466], ["Ta", 0.2554, 0.1458, 0.7632], ["Ta", 0.2974, 0.2245, 0.2505], ["O", 0.7816, 0.09, 0.1812], ["O", 0.212, 0.1967, 0.6052], ["O", 0.4063, 0.2182, 0.736], ["Ta", 0.4941, 0.4064, 0.4039], ["O", 0.0791, 0.6158, 0.535], ["O", 0.9715, 0.0525, 0.2987], ["O", 0.5301, 0.2015, 0.0112], ["O", 0.5029, 0.5786, 0.3771], ["O", 0.979, 0.155, 0.0381], ["Sc", 0.9892, 0.2203, 0.3607], ["O", 0.981, 0.8089, 0.7806], ["Sc", 0.2251, 0.9253, 0.1934], ["Ta", 0.4078, 0.5604, 0.0171], ["O", 0.0123, 0.4021, 0.985], ["O", 0.1564, 0.4467, 0.3847], ["Ta", 0.1224, 0.6169, 0.3775], ["O", 0.7635, 0.385, 0.0565], ["O", 0.4099, 0.3564, 0.258], ["Sc", 0.1564, 0.1368, 0.0193], ["O", 0.7675, 0.4927, 0.8316], ["O", 0.6093, 0.617, 0.724], ["O", 0.7662, 0.3689, 0.6204], ["O", 0.0246, 0.7305, 0.0312], ["O", 0.6281, 0.0208, 0.4453], ["O", 0.5787, 0.8312, 0.29], ["O", 0.5685, 0.3599, 0.8074], ["Sc", 0.7358, 0.7961, 0.3572], ["Ta", 0.37, 0.8454, 0.6233], ["Sc", 0.7144, 0.9216, 0.5843], ["O", 0.6271, 0.9466, 0.9421], ["O", 0.2005, 0.8054, 0.6042], ["O", 0.1742, 0.9577, 0.3631], ["O", 0.6067, 0.3046, 0.3753], ["O", 0.2381, 0.563, 0.0406], ["O", 0.2719, 0.677, 0.348], ["O", 0.8704, 0.9355, 0.9816], ["O", 0.1223, 0.0294, 0.8367], ["O", 0.2868, 0.092, 0.1477], ["O", 0.5038, 0.859, 0.7066], ["Sc", 0.0074, 0.9191, 0.4173], ["Sc", 0.245, 0.0554, 0.4863], ["Sc", 0.5266, 0.6471, 0.5702], ["Ta", 0.4366, 0.7242, 0.307], ["O", 0.2102, 0.7917, 0.8234], ["O", 0.8381, 0.8985, 0.4611], ["O", 0.3609, 0.6672, 0.6518], ["O", 0.5646, 0.5113, 0.0346], ["O", 0.3177, 0.1396, 0.9263], ["O", 0.6574, 0.7621, 0.5156], ["Sc", 0.637, 0.0808, 0.058], ["Sc", 0.7041, 0.162, 0.339], ["O", 0.832, 0.2021, 0.4519], ["O", 0.7993, 0.0983, 0.6758], ["Sc", 0.1901, 0.6341, 0.6785], ["O", 0.1956, 0.2852, 0.1354], ["Ta", 0.6554, 0.461, 0.7071], ["Ta", 0.1708, 0.7013, 0.9676], ["O", 0.0379, 0.5663, 0.2306], ["O", 0.3534, 0.3625, 0.4901], ["O", 0.5615, 0.4629, 0.5609], ["O", 0.4417, 0.6751, 0.9075]]}, "run_times": ["r²SCAN and HSE06 on the channel in our DFT code, 2 runs (3 to 12 atoms): 8 to 30 s each on 16 vCPUs (AMD EPYC, Intel Xeon).", "melt, quench and vibrations of the glass with PET-MAD, 6 runs (102 atoms): 1,487 to 1,581 s each on 4 vCPUs (AMD EPYC).", "r²SCAN relaxation of the glass in our DFT code, 6 runs (102 atoms): 207 to 460 s each on 16 vCPUs (AMD EPYC).", "levels of the glass in our DFT code, once with HSE06 and twice with dielectric-dependent PBE0, 6 runs (102 atoms): 228 to 411 s each on 16 vCPUs (AMD EPYC).", "melt and quench of the film with PET-MAD, 16 runs (126 atoms): 1,460 to 3,200 s each on 4 vCPUs (AMD EPYC).", "relaxation of the sheet on the film with PET-MAD and D3, 16 runs (162 atoms): 313 to 910 s each on 4 vCPUs (AMD EPYC).", "r²SCAN+rVV10 relaxation of the stack in our DFT code, 15 runs (162 atoms): 59 to 222 s each on 16 vCPUs (AMD EPYC, Intel Xeon).", "r²SCAN+rVV10 relaxation of the stack in our DFT code, with no result as it stopped with an error, 2 runs: 212 to 232 s each on 16 vCPUs (Intel Xeon)."]}